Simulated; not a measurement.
{"formula": "Rb2EuMgBi2", "space_group": "P-4m2", "property": "altermagnetism and spin splitting", "method": {"name": "r²SCAN+rVV10", "program": "dft", "known_error": "Its classing of a given order agreed with a second analysis for all 137 antiferromagnets in our tests, so it is as sure as the calculated order and structure."}, "notes": ["In the calculated order, spins are opposed in all of the Eu–Eu pairs at 5.23 Å and in none at 7.40 Å. The real crystal's pattern can be another.", "The values leave out spin–orbit coupling.", "The remaining notes are on the crystal's structure and ground state.", "r²SCAN can make the volume of a compound of divalent Eu 5% too small.", "r²SCAN puts europium's filled 4f states too high, so the real gap may be much wider than r²SCAN's.", "With spin–orbit coupling a gap in r²SCAN+rVV10 is usually too narrow, so it needn't be nearer the real one than the gap without.", "r²SCAN+rVV10 can choose the wrong magnetic order, or give one to a crystal that really has none."], "structure": {"cell": {"a": 5.234, "c": 8.719}, "sites": [["Rb", "2g", 0, 0.5, 0.3576], ["Eu", "1a", 0, 0, 0], ["Mg", "1b", 0.5, 0.5, 0], ["Bi", "2g", 0, 0.5, 0.7936]], "relaxed_in": "r²SCAN+rVV10", "starting_structure": "a calculated one from the Open Quantum Materials Database"}, "values": {"is_altermagnet": false, "largest_spin_moment_within_a_sphere_μB": 6.89}, "ground_state": {"method": "r²SCAN+rVV10", "program": "dft", "energy_above_hull_meV_per_atom": 6, "magnetic_order": "antiferromagnetic"}, "notes_on_the_results": {"notes": ["It isn't an altermagnet, since a translation takes one spin's atoms to the other's, which makes the two spins' bands the same at every k-point. None of the orders that were searched is one."]}}